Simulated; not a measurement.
{"formula": "CaNi2Sn2", "space_group": "C2/m", "property": "relaxed structure and formation energy", "method": {"name": "r²SCAN", "program": "dft", "known_error": "On alloys and other crystals with few anions or none in our tests, it missed measured formation enthalpies by 0.05 eV per atom and volumes by 1.5% on average. Its competing phases and elements may have used one too. Put on one zero, their energies agreed within 0.13 meV per atom in nine of ten, but about one magnetic run in fifty ended in another state."}, "notes": ["A learned potential took the relaxation's first steps, and DFT finished it. No distortion of lower symmetry was looked for, except any that an order of spins or orbitals brings, so the crystal may be unstable against one.", "The values with spin–orbit coupling rest on a further run, with no atom moved. All the others leave it out.", "The hull is built from a list of measured and predicted phases of these elements, in the same method. Most of those were relaxed by a learned potential and then loosely by DFT, which in a few left the potential's cell as it was.", "In our tests the cohesive energies of 22 transition metals missed by 0.4 eV per atom on average, and a compound carries its elements' errors in proportion.", "The states at the Fermi level are averaged over about 0.1 eV.", "The formation energy is relative to fcc Ca, ferromagnetic fcc Ni and grey Sn.", "r²SCAN puts grey tin, the reference for Sn, about 0.1 eV per atom too far below white tin, the metal (against the real difference in Mehl et al., arXiv:2010.07168). So a metal's formation energy can be about 0.1 eV too high for each Sn atom, as our fit to measured intermetallics also finds, with a wide scatter. That changes its energy above the hull only where elemental Sn is a competing phase."], "values": {"formation_energy_eV_per_atom": -0.393, "energy_above_hull_meV_per_atom": 22, "cohesive_energy_eV_per_atom": 3.97, "band_gap_eV": 0.0, "states_at_fermi_level_per_eV_per_atom": 0.56, "unenhanced_sommerfeld_coefficient_mJ_per_K2_per_mol_of_atoms": 1.32, "density_g_per_cm3": 6.49, "volume_Å3_per_atom": 20.19, "magnetic_order": "none", "formation_energy_with_spin_orbit_eV_per_atom": -0.392, "band_gap_with_spin_orbit_eV": 0.0, "states_at_fermi_level_with_spin_orbit_per_eV_per_atom": 0.56, "dimensions_of_bonding": 3, "is_polar": false, "nearest_neighbours_Å": {"Ni–Sn": 2.52, "Ca–Ni": 2.99}, "neighbours": {"Ca": "6 Ni (2 at 2.99 and 4 at 3.26 Å) and 8 Sn (4 at 3.48 and 4 at 3.53 Å) [2 more Sn at 3.66 Å]", "Ni": "4 Sn (1 at 2.52, 2 at 2.54 and 1 at 2.56 Å), 2 Ni at 2.56 Å and 3 Ca (1 at 2.99 and 2 at 3.26 Å)", "Sn": "4 Ni (1 at 2.52, 2 at 2.54 and 1 at 2.56 Å), 3 Sn (1 at 3.02 and 2 at 3.30 Å) and 4 Ca (2 at 3.48 and 2 at 3.53 Å) [1 more Ca at 3.66 Å]"}, "lowest_mixture_of_other_formulas": [{"formula": "Ni3Sn2", "space_group": "Pnma", "share_of_atoms": 0.4, "formation_energy_eV_per_atom": -0.215, "structure_is_from": "the Materials Project"}, {"formula": "CaSn", "space_group": "Cmcm", "share_of_atoms": 0.32, "formation_energy_eV_per_atom": -0.75, "structure_is_from": "the Materials Project"}, {"formula": "CaNi4Sn2", "space_group": "I4/mcm", "share_of_atoms": 0.28, "formation_energy_eV_per_atom": -0.316, "structure_is_from": "the Materials Project"}], "energy_above_that_mixture_meV_per_atom": 22}, "structure": {"cell": {"a": 10.608, "b": 4.232, "c": 4.704, "beta": 107.03}, "sites": [["Ca", "2a", 0, 0, 0], ["Ni", "4i", 0.2556, 0, 0.8513], ["Sn", "4i", 0.3512, 0, 0.4096]], "relaxed_in": "r²SCAN", "before_relaxation": {"source": "a calculated one, made by putting other elements into a structure from the Materials Project or the Crystallography Open Database and relaxing it with the learned potential PET-OMat", "space_group": "C2/m", "cell": {"a": 10.449, "b": 4.21, "c": 4.89, "beta": 106.78}, "sites": [["Ca", "2a", 0, 0, 0], ["Ni", "4i", 0.2632, 0, 0.8637], ["Sn", "4i", 0.3473, 0, 0.4118]]}}, "notes_on_the_results": {"notes": ["Another structure of this formula, one built by analogy with a form of CaNi₂Ge₂, in space group I4/mmm, lies 32 meV per atom above the crystal.", "The relaxed crystal is itself among the listed phases, one from Alexandria.", "No lower state came from starting with parallel or opposed spins."]}, "run_times": {"relaxation_and_ground_state": ["The learned potential PET-OMat, first guess at the structure, which DFT may not use (5 atoms): 11 s on 4 vCPUs (AMD EPYC).", "r²SCAN single point, 9 runs (5 atoms): from 7 s (324 k-points, light settings) to 19 s (360 k-points, spin-polarised, light settings) on 4 vCPUs (AMD EPYC), summing to 1.9 min.", "r²SCAN single point, 4 runs (10 atoms, spin-polarised, light settings): from 9 s (162 k-points) to 11 s (180 k-points) on 16 vCPUs (AMD EPYC), summing to 40 s.", "r²SCAN relaxation, 2 runs (5 atoms): 12 s (405 k-points, 6 steps) and 31 s (864 k-points, 8 steps) on 16 vCPUs (AMD EPYC).", "r²SCAN single point with band energies (5 atoms, 420 k-points, bands at 614 k-points): 10 s on 16 vCPUs (AMD EPYC).", "r²SCAN single point with density of states (5 atoms, 243 k-points, 1,944-point k-mesh for the density of states): 9 s on 16 vCPUs (AMD EPYC).", "r²SCAN+SOC single point with density of states (5 atoms, 243 k-points, 1,944-point k-mesh for the density of states): 30 s on 16 vCPUs (AMD EPYC).", "Together these used 44 vCPU-minutes."]}}